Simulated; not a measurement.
{"formula": "Li4AlRuO6", "space_group": "C2", "property": "magnetic ordering temperature, exchange couplings and magnons", "method": {"name": "r²SCAN fit to collinear orders' energies, with a classical Monte Carlo", "program": "The DFT code and UppASD 6.0.2", "known_error": "On insulators in our tests, it came within a quarter of the measured ordering temperature for 8 of 17, and was mostly too high."}, "notes": ["These values belong to the calculated collinear order, which may well not be the real one, and another order would have others.", "The couplings are from the energies of collinear orders, with the relaxed crystal held. 10 runs were made, in cells of up to 24 atoms. The k-meshes have 48 to 50 points.", "They are fitted to E = −Σ J e·e over pairs of unit vectors, so a positive J favours parallel spins. There are 5 couplings, out to 6.5 Å, which take in those of longer bonds. They have as many terms as there are energies, so nothing tests the fit.", "The model leaves out anisotropy, which can hold a collinear order against a small gain.", "The Curie–Weiss temperature is much rougher than an ordering temperature, and can have the wrong sign where couplings compete.", "A coupling's neighbours are the number of such pairs that an atom of its first site has, on average.", "With the same couplings, quantum spins S would have mean-field and Curie–Weiss temperatures (S + 1)/S times as large as these classical ones.", "The remaining notes are on the crystal's structure and ground state.", "A non-collinear magnetic order, of which none was calculated, may be lower.", "r²SCAN can choose the wrong magnetic order, or give one to a crystal that really has none."], "caution": "Some of these results are doubtful; see the notes after them.", "structure": {"cell": {"a": 4.993, "b": 8.633, "c": 5.037, "beta": 109.57}, "sites": [["Li", "2a", 0, 0, 0], ["Li", "2a", 0, 0.3192, 0], ["Li", "2a", 0, 0.6604, 0], ["Li", "2b", 0, 0.1593, 0.5], ["Al", "2b", 0, 0.8263, 0.5], ["Ru", "2b", 0, 0.4921, 0.5], ["O", "4c", 0.2204, 0.663, 0.7285], ["O", "4c", 0.2411, 0.8358, 0.2749], ["O", "4c", 0.2493, 0.98, 0.7255]], "relaxed_in": "r²SCAN", "starting_structure": "a calculated one from the Open Quantum Materials Database"}, "values": {"neel_temperature_K": null, "mean_field_temperature_K": null, "curie_weiss_temperature_K": -91, "model_keeps_the_order": false, "magnon_bandwidth_meV": null, "mean_spins_with_what_they_induce_μB": {"Ru": 3.0}, "chief_couplings": [{"pair": "Ru–Ru", "distance_Å": 4.99, "neighbours": 2, "spins": "opposed", "J_meV": -3.44}, {"pair": "Ru–Ru", "distance_Å": 4.99, "neighbours": 4, "spins": "half opposed", "J_meV": -3.04}, {"pair": "Ru–Ru", "distance_Å": 5.04, "neighbours": 2, "spins": "parallel", "J_meV": -0.44}, {"pair": "Ru–Ru", "distance_Å": 5.78, "neighbours": 2, "spins": "opposed", "J_meV": -1.28}, {"pair": "Ru–Ru", "distance_Å": 6.47, "neighbours": 4, "spins": "half opposed", "J_meV": -0.27}]}, "ground_state": {"method": "r²SCAN", "program": "dft", "energy_above_hull_meV_per_atom": 0, "magnetic_order": "antiferromagnetic"}, "notes_on_the_results": {"notes": ["All of one atom's couplings add up to: Ru +8.55 meV. In such a sum each counts as positive where it favours this order. In the model, parallel spins lie 16 meV per spin above this order, with the structure held.", "Cooled in UppASD, the model ends in a spiral or canted state, 1.3 meV per spin below this order. That gain is 22.9% of the cooled state's energy. In that state the Ru–Ru pairs at 4.99 Å that are parallel in this order have a mean cosine of −0.50, and the Ru–Ru pairs at 4.99 Å that are opposed in this order have a mean cosine of −0.50.", "In a classical Monte Carlo (UppASD) the cooled state orders at 21 K, against 43 K in mean field. Since that state isn't the collinear order that was calculated, neither of its temperatures is given as a value.", "The remaining notes are on the crystal's structure and ground state.", "Without a U, the gap in r²SCAN of a compound with moments on an open d shell can be several times too narrow.", "The ground state leaves out spin–orbit coupling, which is strong on Ru, and can change or remove the moments, and with them the order and any gap."]}, "run_times": {"this_property": ["r²SCAN single point, 4 runs (24 atoms, 48 k-points, spin-polarised): 7 to 12 s each on 16 vCPUs (Intel Xeon), summing to 41 s.", "r²SCAN single point, 6 runs (24 atoms, spin-polarised): from 22 s (48 k-points) to 38 s (50 k-points) on 4 vCPUs (Intel Xeon), summing to 3.1 min.", "UppASD, classical Heisenberg Monte Carlo temperature scan with the model's ground state (2 spins and 14 couplings per cell, supercells of some thousands of spins): 29 s on 16 vCPUs (AMD EPYC).", "Together these used 31 vCPU-minutes."]}}